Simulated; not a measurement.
{"formula": "NiCuGa4", "space_group": "I4/mcm", "property": "orbital make-up of the electronic states", "method": {"name": "r²SCAN, with Löwdin's projections of the states", "program": "our DFT code", "known_error": "In our tests on 61 crystals, our DFT code and VASP agreed within 0.05 eV on a centre and 1 point on a share nine times in ten, but another choice of orbitals often changes a share by 10 to 60% of itself, and typically moves a centre by 0.1 eV, or by 0.3 for an early metal's d and 0.7 for a metal's p."}, "notes": ["Our DFT code projects the states on free atoms' orbitals, made orthogonal by Löwdin's method, and our own script averages over energy, so counts and shares are approximate.", "A shell's centre is the mean energy of the middle 80% of its filled states, over all its element's atoms, and its marks are the means around their 10% and 90% points. Its count includes its share of the bonds, so a formally empty shell has one too.", "Energies are from the Fermi level, and states are counted down to −12 eV, or −17 for Ga 4s and Ga 4p. A shell may have gaps between its marks, so its centre is a mean and needn't be a level. Weight in a distant band can pull a mark far out, and the centre too.", "Densities of states are of both spins, and are converged to about 5%, except beside narrow peaks and in dips. Those at the Fermi level are averaged over about 0.1 eV, so beside a steep edge they take in its tail.", "The rest of the states lies in shells that aren't named, such as most elements' outer s, or in no orbital, as between the atoms. Most metals' empty p shells aren't projected on, so their neighbours' counts and shares take in part of that weight."], "values": {"filled_shells": {"Ni 3d": {"electrons_per_atom": 8.9, "centre_eV": -2.29, "lower_mark_eV": -3.9, "upper_mark_eV": -1.1}, "Cu 3d": {"electrons_per_atom": 9.7, "centre_eV": -3.61, "lower_mark_eV": -4.7, "upper_mark_eV": -2.3}, "Ga 4s": {"electrons_per_atom": 1.2, "centre_eV": -6.2, "lower_mark_eV": -10.3, "upper_mark_eV": -1.6}, "Ga 4p": {"electrons_per_atom": 2.1, "centre_eV": -4.15, "lower_mark_eV": -9.1, "upper_mark_eV": -0.6}}, "states_at_the_fermi_level_per_eV_per_atom": 0.43, "mean_states_per_eV_per_atom_in_ranges_from_the_fermi_level": {"−1.5 to 0 eV": 0.47, "−0.3 to 0 eV": 0.42, "0 to 0.3 eV": 0.38, "0 to 1.5 eV": 0.28}, "shares_at_the_fermi_level_percent": {"Ga 4p": 56, "Ni 3d": 17, "Ga 4s": 14, "Cu 3d": 6, "the rest": 7}, "states_at_the_fermi_level_per_eV_per_atom_of_its_element": {"Ni 3d": 0.45, "Cu 3d": 0.14, "Ga 4s": 0.09, "Ga 4p": 0.37}}, "structure": {"cell": {"a": 5.951, "c": 9.878}, "sites": [["Ni", "4a", 0, 0, 0.25], ["Cu", "4c", 0, 0, 0], ["Ga", "16l", 0.1596, 0.6596, 0.136]], "relaxed_in": "r²SCAN", "starting_structure": "a calculated one from the Alexandria database"}, "ground_state": {"method": "r²SCAN", "program": "our DFT code", "energy_above_hull_meV_per_atom": 72, "magnetic_order": "none"}, "notes_on_the_results": {"notes": ["Within 1.5 eV of the Fermi level the density of states, per eV and atom and averaged over about 0.1 eV, is highest (0.67) at −1.40 eV. Within 1.5 eV of the Fermi level it is lowest (0.22) at +1.10 eV."]}, "run_times": {"this_property": ["Our DFT code, r²SCAN single point with density of states (12 atoms, 7×7×7 k-mesh, 13×13×13 k-mesh for the density of states): 28 s on 16 vCPUs (AMD EPYC)."]}}